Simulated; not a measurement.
{"formula": "C6H14Ge3N2O6", "space_group": "P2_12_12", "property": "spin–orbit splittings at the band edges", "method": {"name": "r²SCAN with spin–orbit coupling", "program": "dft", "known_error": "In our tests on 11 semiconductors with no atom heavier than tellurium, r²SCAN's split-off energies were typically 5% under the measured ones (in Carrier and Wei, arXiv:cond-mat/0403409), while its gaps are usually too narrow, and its spin splittings have had only one test against measurement (Sakano et al., arXiv:1205.3005)."}, "notes": ["The bands, and so the gap, were made self-consistent with spin–orbit coupling, with no atom moved.", "Coordinates of k are in the reciprocal axes of the conventional cell.", "The remaining notes are on the crystal's structure and ground state.", "The gap in r²SCAN+rVV10 is typically 20 to 30% too narrow, by our tests."], "values": {"r²SCAN_gap_without_the_coupling_eV": 4.39, "r²SCAN_gap_with_the_coupling_eV": 4.39, "valence_top_at": "near k = (0, 0.17, 0.5)", "conduction_bottom_at": "Γ", "valence_spin_splitting_meV": 3, "conduction_spin_splitting_meV": 0, "conduction_spin_splitting_coefficient_α_eV_Å": "under 0.05"}, "structure": {"cell": {"a": 5.304, "b": 7.359, "c": 14.632}, "sites": [["N", "4c", 0.1872, 0.1342, 0.2166], ["H", "4c", 0.0592, 0.2689, 0.3855], ["H", "4c", 0.126, 0.2657, 0.2167], ["H", "4c", 0.1231, 0.7012, 0.6136], ["H", "4c", 0.1265, 0.6354, 0.8021], ["H", "4c", 0.165, 0.121, 0.5349], ["H", "4c", 0.2305, 0.4268, 0.5229], ["H", "4c", 0.2618, 0.9175, 0.3017], ["Ge", "2a", 0, 0, 0.1112], ["Ge", "4c", 0.2358, 0.1208, 0.9168], ["C", "4c", 0.1335, 0.0387, 0.4737], ["C", "4c", 0.1366, 0.0361, 0.3019], ["C", "4c", 0.1835, 0.1495, 0.3874], ["O", "2a", 0, 0, 0.8579], ["O", "2b", 0, 0.5, 0.1227], ["O", "4c", 0.1764, 0.1442, 0.0326], ["O", "4c", 0.2417, 0.3339, 0.866]], "relaxed_in": "r²SCAN+rVV10", "starting_structure": "a measured one from the Crystallography Open Database"}, "ground_state": {"method": "r²SCAN+rVV10", "program": "dft", "energy_above_hull_meV_per_atom": 62, "magnetic_order": "none"}, "notes_on_the_results": {"notes": ["Without the coupling, neither edge is a threefold level that lies clear of the other bands, so no split-off energy is given.", "Spins at the valence edge: the band's two branches lie 3.0 meV apart. The edge lies 0.142 Å⁻¹ from the zone-boundary point k = (0, 0, 0.5), where time reversal makes them meet, and 5.1 meV higher than the band there. That is more than the splitting, so the edge has been moved by something else, and no linear coefficient describes it.", "Spins at the conduction edge: the band's two branches lie within 1 meV of each other. Near Γ they have no splitting that is linear in k, or one with a coefficient under 0.05 eV Å."]}, "run_times": {"this_property": ["r²SCAN single point, 2 runs (62 atoms): 12 s (24 k-points) and 18 s (64 k-points) on 16 vCPUs (AMD EPYC).", "r²SCAN single point with band energies, 2 runs (62 atoms, 24 k-points): 18 s (bands at 19 k-points) and 26 s (bands at 42 k-points) on 16 vCPUs (AMD EPYC).", "r²SCAN+SOC single point with band energies (62 atoms, 24 k-points, with a search for the band edges over many further k-points): 3.0 min on 16 vCPUs (AMD EPYC).", "Together these used 68 vCPU-minutes."]}}